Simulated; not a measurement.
{"property": "XPS core-level shifts at a defect", "host": "wurtzite AlN", "formula": "AlN", "space_group": "P6_3mc", "defect": "Mg on a site of Al next to Si on a site of Al", "symbol": "Mg_Al–Si_Al(0)", "charge": 0, "series": ["Core-level shifts of Mg in wurtzite AlN", "Core-level shifts of Si in wurtzite AlN", "Core-level shifts of the host's atoms around a guest on a site of Al next to Si on a site of Al in wurtzite AlN"], "method": "Every value is calculated by DFT, and not measured, in the plane-wave PAW program VASP 6.6.1. The cell has 160 sites, on a lattice from r²SCAN in our DFT code, with one mean-value k-point, a cutoff of 410 eV and the PAW files Al_GW, Mg_GW, N and Si_GW. The start is the lowest state of this charge in an earlier search of many sites, shapes and spins, in r²SCAN and HSE06. Its relaxation is in the meta-GGA r²SCAN, as a closed shell. That state's bonds, charges and core levels are used to choose at most three atoms, within 5.5 Å of the defect. On that structure, r²SCAN, the screened hybrid HSE06 and the GGA PBEsol give each one's binding energy as the difference of two total energies (ΔSCF), without and with a whole core hole. Its electron leaves the cell, the valence electrons relax, and the atoms and the other core electrons are held. The hole has no spin, and there is no spin–orbit coupling. Such an energy holds a constant of the PAW file, so only its shift is given, from a reference in the same supercell. Our own code aligns each cell with the perfect one by its far atoms' core levels, and takes out the potential of a charged defect's images, as Kumagai and Oba's point charges (Phys. Rev. B 89, 195205) in the crystal's calculated static permittivity. Bader charges are from critic2, with the smooth valence density summed in the whole density's basins, so they can differ from all-electron ones. The warm-ups start from neutral atoms' density, which in a charged cell draws a harmless warning from VASP's mixer (BRMIX).", "definitions": "A positive shift is to a higher binding energy. It's that between two peaks of one sample, with one Fermi level, in the limit of few defects. A defect that moves the Fermi level also moves all the peaks together, which isn't counted. A charged defect's own potential is counted, with no screening by free carriers or by a nearby defect of the other sign. The initial-state part is from the Kohn–Sham core level in the ground state, and the screening part is the rest, which is negative where the electrons screen the hole better than at the reference. The final state is the one that an SCF with a closed shell reached, and there are no satellites, widths or intensities. Few atoms lie beside a dilute defect, so a shift doesn't show that its peak could be seen. A small v is a vacancy.", "lab_check": "This method missed its lab check, whose mark was a mean miss of 25%. On 36 shifts of a host's atom with one or two known bonds changed, r²SCAN's mean miss was 0.63 eV, or 56% of the measured shifts' mean size (59% in HSE06 and 52% in PBEsol). Of the 34 that were measured at 0.3 eV or more, it gave 33 the right sign and 1 almost no shift, but it gave the smaller shift of Si–H in silicon the wrong sign. All are lines of O, C, Si, Ge or As, so no metal's line was checked, and none was measured at a lone defect in a bulk crystal. They are of the same bond at a surface, at an interface or in a film, where its strain, screening and charge differ. Our shift was too large in 13 of the 14 where our defect was charged (mostly O–H), and too small in 15 of the 22 where it was neutral. On 6 shifts between two forms of a guest, mostly in heavily doped or implanted samples, r²SCAN's mean miss was 2.55 eV (89%), with every sign right. Most of that miss is from two shifts in SiO₂ between forms of opposite charge, which it made about 2.5 times too large.", "known_error": "In our tests in r²SCAN, a cell about twice as large moved 35 shifts at 16 charged defects by a mean 0.02 eV (1.5% of their mean size) and at most 0.08, and 12 shifts at 6 neutral ones by a mean 0.04 eV (6%) and at most 0.15, at a deep defect in silicon. A cutoff of 600 eV with harder PAW files for the light elements moved 20 shifts by a mean 0.01 eV (0.7%). Like atoms' core levels in the perfect cells differ by up to 0.04 eV, and mostly by under 0.01, so a shift of under 0.1 eV means little. Searching 61 defects again, with three times the random moves, found a lower state at 7 of their 183 stable charges (4%).", "notes": ["In our test on one pair of gas molecules, the frozen core of this PAW file for Mg made the Mg 2p shift 13% larger than all-electron ΔSCF's in PySCF.", "In our tests on a few gas molecules, the frozen core of this PAW file for Si made Si 2p shifts about 10% larger than all-electron ΔSCF's in PySCF with bonds to F or Cl, and about 20% with bonds to O."], "lines": [{"line": "Mg 2p", "atom": "Mg1", "which": "the defect's own Mg", "neighbours_in_r²SCAN": "4 N at 2.01 to 2.07 Å", "Bader_charge_in_r²SCAN_e": 1.61, "against": "the line of Mg_Al(-1) in the same crystal", "shift_eV": {"r²SCAN": 0.65, "HSE06": 0.65, "PBEsol": 0.63}, "agreement_between_methods": "The three methods agree on the sign. They span 0.02 eV, or 3% of their mean size.", "parts_in_r²SCAN_eV": {"initial_state": 0.63, "screening": 0.02}, "alignment_and_images_included_in_r²SCAN_eV": 0.42, "reference_sites_in_r²SCAN": [{"neighbours": "4 N at 2.02 to 2.05 Å", "Bader_charge_e": 1.61}]}, {"line": "Si 2p", "atom": "Si2", "which": "the defect's own Si", "neighbours_in_r²SCAN": "4 N at 1.73 to 1.79 Å", "Bader_charge_in_r²SCAN_e": 3.02, "against": "the line of Si_Al(+1) in the same crystal", "shift_eV": {"r²SCAN": -0.64, "HSE06": -0.64, "PBEsol": -0.62}, "agreement_between_methods": "The three methods agree on the sign. They span 0.02 eV, or 3% of their mean size.", "parts_in_r²SCAN_eV": {"initial_state": -0.65, "screening": 0.01}, "alignment_and_images_included_in_r²SCAN_eV": -0.43, "reference_sites_in_r²SCAN": [{"neighbours": "4 N at 1.78 Å", "Bader_charge_e": 3.02}]}, {"line": "N 1s", "atom": "N3", "which": "the N whose bonds the defect changes most, or one of several such, which is on or near a site of its own, 1.7 Å from the nearest part of the defect", "neighbours_in_r²SCAN": "1 Si at 1.73 Å, 2 Al at 1.89 to 1.91 Å and 1 Mg at 2.07 Å", "Bader_charge_in_r²SCAN_e": -2.35, "against": "the line of N in the perfect crystal", "shift_eV": {"r²SCAN": 0.17, "HSE06": 0.16, "PBEsol": 0.16}, "agreement_between_methods": "The three methods agree on the sign. They span 0.01 eV, or 6% of their mean size.", "parts_in_r²SCAN_eV": {"initial_state": 0.14, "screening": 0.03}, "alignment_and_images_included_in_r²SCAN_eV": 0.0, "reference_sites_in_r²SCAN": [{"neighbours": "4 Al at 1.89 to 1.90 Å", "Bader_charge_e": -2.4}]}], "structure_in_r²SCAN": {"shape": "One Mg lies on a 4-fold site of Al, with 4 N at 2.01 to 2.07 Å. One Si lies on a 4-fold site of Al, with 4 N at 1.73 to 1.79 Å. Those two atoms are 3.13 Å apart.", "largest_force_eV_per_Å": 0.03, "triplet_above_the_closed_shell_at_this_structure_and_k_point_eV": 5.58, "nearest_and_most_shifted_atoms": {"columns": "atom, x, y and z (Å from the defect's middle), Bader charge (e), and initial-state shift (eV; Al 2p, Mg 2p, N 1s and Si 2p) from its own site in the perfect crystal, or for one of the defect's own atoms from its reference", "rows": ["Mg1 -1.563 0.013 -0.005 +1.61 +0.63", "Si2 1.563 -0.013 0.005 +3.02 -0.65", "N3 0.202 -0.902 -0.591 -2.35 +0.14", "N4 3.044 -0.833 -0.551 -2.38 +0.75", "N5 1.556 1.685 -0.553 -2.38 +0.81", "N6 1.559 0.003 1.795 -2.38 +0.76", "N7 -1.559 1.927 -0.623 -2.37 -0.77", "N8 -3.217 -0.958 -0.621 -2.37 -0.77", "N9 -1.554 0.005 2.036 -2.37 -0.64", "N10 -1.549 0.002 -3.044 -2.40 +0.04", "Al11 -1.560 1.819 -2.472 +2.40 -0.22", "Al12 3.117 -0.896 2.487 +2.40 +0.25", "Al13 0.023 -0.889 -2.488 +2.40 +0.07", "Al14 -3.126 -0.903 -2.471 +2.40 -0.25", "Al15 3.096 -0.880 -2.501 +2.40 +0.25", "Al16 1.548 1.809 2.483 +2.40 +0.24", "Al17 3.095 -2.692 0.010 +2.40 +0.28", "Al18 -3.106 2.711 0.004 +2.40 -0.28"]}, "references": {"Mg_Al(-1)": "One Mg lies on a 4-fold site of Al, with 4 N at 2.02 to 2.05 Å.", "Si_Al(+1)": "One Si lies on a 4-fold site of Al, with 4 N at 1.78 Å."}, "primitive_cell_Å": ["3.1071 0.0000 0.0000", "-1.5536 2.6908 0.0000", "0.0000 0.0000 4.9789"], "supercell_matrix": [[-4, 0, 0], [1, -2, 2], [2, 5, 0]], "nearest_image_Å": 12.4}, "run_times": ["r²SCAN relaxation in VASP, with core levels and a triplet's single point, 3 runs (160 atoms): 323 to 474 s each on 16 vCPUs (AMD EPYC, Intel Xeon).", "r²SCAN relaxation of the perfect cell in VASP, with core levels (160 atoms): 205 s on 16 vCPUs (AMD EPYC).", "r²SCAN single point in VASP, and its Bader charges in critic2, 4 runs (160 atoms): 228 to 282 s each on 16 vCPUs (AMD EPYC, Intel Xeon).", "r²SCAN single points without a core hole and with each, in VASP, from a semilocal warm-up, 4 runs (160 atoms): 305 to 1,564 s each on 16 vCPUs (AMD EPYC, Intel Xeon).", "HSE06 single point without a core hole, in VASP, from a semilocal warm-up, 4 runs (160 atoms): 424 to 627 s each on 16 vCPUs (AMD EPYC, Intel Xeon).", "HSE06 single point with a core hole, in VASP, from a semilocal warm-up, 6 runs (160 atoms): 368 to 706 s each on 16 vCPUs (AMD EPYC, Intel Xeon).", "PBEsol single points without a core hole and with each, in VASP, from a semilocal warm-up, 4 runs (160 atoms): 100 to 199 s each on 16 vCPUs (AMD EPYC, Intel Xeon).", "PBEsol single point without a core hole, in VASP, from a semilocal warm-up (160 atoms): 59 s on 16 vCPUs (Intel Xeon)."]}